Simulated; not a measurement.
{"formula": "CrP4", "space_group": "C2/c", "property": "the elastic constants, and the bulk, shear and Young's moduli, in a hybrid", "method": {"name": "small strains in a hybrid, starting from the crystal as relaxed in B3LYP", "program": "dft", "run_in": "B3LYP", "as_run": ["The DFT code strained the relaxed crystal in B3LYP. Its stresses aren't corrected for its coarse k-mesh, since we make no such correction for a magnetic insulator."], "by_quantity": ["bulk modulus: B3LYP, Hill's mean"], "in_general": "The crystal is strained slightly along each independent direction, in the hybrid that relaxed it and its own magnetic order. Each cell's atoms are relaxed on a coarse k-mesh, and r²SCAN's change of stress on a fine one corrects for that, except in a magnetic or correlated insulator, or where a strain nearly closes r²SCAN's gap. The moduli are Hill's means at 0 K. The DFT code relaxes the crystal and each strained cell's atoms, and gives the stresses. Our own scripts combine them and fit the constants."}, "notes": ["The DFT code strained the relaxed crystal in B3LYP. Its stresses aren't corrected for its coarse k-mesh, since we make no such correction for a magnetic insulator."], "values": {"bulk_modulus_in_GPa": 91, "shear_modulus_in_GPa": 80, "Young's_modulus_in_GPa": 186}, "structure": {"cell": {"a": 5.262, "b": 11.062, "c": 6.167, "beta": 112.16}, "sites": [["Cr", "4e", 0, 0.0766, 0.25], ["P", "8f", 0.2256, 0.2657, 0.8146], ["P", "8f", 0.227, 0.4197, 0.3157]], "relaxed_in": "B3LYP", "starting_structure": "a calculated one from the Materials Project"}, "notes_on_the_results": {"notes": ["Elastic constants in GPa (atoms relaxed under strains of about 1%, x along a and y in the plane of a and b): C₁₁ = 260, C₁₂ = 48.1, C₁₃ = 23.1, C₂₂ = 227, C₂₃ = 10.0, C₃₃ = 198, C₄₄ = 43.5, C₅₅ = 67.2, C₆₆ = 120, C₁₅ = 13.9, C₂₅ = 1.8, C₃₅ = 24.4, C₄₆ = 5.5.", "A polycrystal, by Hill's mean: bulk modulus 91.3 GPa, shear modulus 80.2 GPa, Young's modulus 186 GPa, Poisson's ratio 0.16."]}, "run_times": {"this_calculation": ["B3LYP relaxation in a fixed cell for the elastic constants, 9 runs (20 atoms, 24 k-points, spin-polarised): from 52 s to 91 s (both of those: 4 steps) on 16 vCPUs, summing to 11 min."]}}